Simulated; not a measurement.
{"formula": "YAg4Au", "space_group": "F-43m", "property": "orbital make-up of the electronic states", "method": {"name": "r²SCAN, with Löwdin's projections of the states", "program": "our DFT code", "known_error": "In our tests on 61 crystals, our DFT code and VASP agreed within 0.05 eV on a centre and 1 point on a share nine times in ten, but another choice of orbitals often changes a share by 10 to 60% of itself, and typically moves a centre by 0.1 eV, or by 0.3 for an early metal's d and 0.7 for a metal's p."}, "notes": ["Our DFT code projects the states on free atoms' orbitals, made orthogonal by Löwdin's method, and our own script averages over energy, so counts and shares are approximate.", "A shell's centre is the mean energy of the middle 80% of its filled states, over all its element's atoms, and its marks are the means around their 10% and 90% points. Its count includes its share of the bonds, so a formally empty shell has one too.", "Energies are from the Fermi level, and states are counted down to −12 eV, or −17 for Y 4d. A shell may have gaps between its marks, so its centre is a mean and needn't be a level. Weight in a distant band can pull a mark far out, and the centre too.", "Densities of states are of both spins, and are converged to about 5%, except beside narrow peaks and in dips. Those at the Fermi level are averaged over about 0.1 eV, so beside a steep edge they take in its tail.", "The d shell of Y is wide enough to take in part of the neighbours' states, so its weight in the filled states and at the Fermi level can be too high.", "These states are calculated without spin–orbit coupling, which would split Au 5d."], "caution": "Some of these results are doubtful; see the notes after them.", "structure": {"cell": {"a": 7.724}, "sites": [["Y", "4a", 0, 0, 0], ["Ag", "16e", 0.6246, 0.6246, 0.6246], ["Au", "4c", 0.25, 0.25, 0.25]], "relaxed_in": "r²SCAN", "starting_structure": "a calculated one from the Alexandria database"}, "values": {"filled_shells": {"Y 4d": {"electrons_per_atom": 2.2, "centre_eV": -2.44, "lower_mark_eV": -5.9, "upper_mark_eV": -0.2}, "Ag 4d": {"electrons_per_atom": 9.8, "centre_eV": -5.05, "lower_mark_eV": -6.4, "upper_mark_eV": -3.6}, "Au 5d": {"electrons_per_atom": 9.7, "centre_eV": -4.11, "lower_mark_eV": -5.5, "upper_mark_eV": -3.3}}, "states_at_the_fermi_level_per_eV_per_atom": 0.52, "mean_states_per_eV_per_atom_in_ranges_from_the_fermi_level": {"−1.5 to 0 eV": 0.31, "−0.3 to 0 eV": 0.6, "0 to 0.3 eV": 0.33, "0 to 1.5 eV": 0.25}, "shares_at_the_fermi_level_percent": {"Y 4d": 39, "Ag 4d": 11, "Au 5d": 1, "the rest": 49}, "states_at_the_fermi_level_per_eV_per_atom_of_its_element": {"Y 4d": 1.22, "Ag 4d": 0.085, "Au 5d": 0.028}}, "ground_state": {"method": "r²SCAN", "program": "our DFT code", "energy_above_hull_meV_per_atom": 88, "magnetic_order": "none"}, "notes_on_the_results": {"notes": ["Within 1.5 eV of the Fermi level the density of states, per eV and atom and averaged over about 0.1 eV, is highest (0.63) at −0.20 eV. It stays above half of that from −0.53 to +0.13 eV. Within 1.5 eV of the Fermi level it is lowest (0.013) at +1.15 eV.", "The rest of the states lies in shells that aren't named, such as most elements' outer s, or in no orbital, as between the atoms. At the Fermi level it is so large that the named shells are a poor description. Most metals' empty p shells aren't projected on, so their neighbours' counts and shares take in part of that weight."]}, "run_times": {"this_property": ["Our DFT code, r²SCAN single point with density of states (6 atoms, 8×8×8 k-mesh, 15×15×15 k-mesh for the density of states): 44 s on 4 vCPUs (Intel Xeon)."]}}